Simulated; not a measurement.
{"formula": "Tl3MgHg2F9", "space_group": "P-3m1", "property": "band gap", "method": {"name": "HSE06, without phonons or spin–orbit coupling, but for the values that name the coupling", "program": "dft", "known_error": "In our tests on ten halides of Tl or Pb, HSE06 without spin–orbit coupling missed the measured gap by 0.3 eV on average, either way."}, "notes": ["The change that spin–orbit coupling makes to the gap is from HSE06 made self-consistent with it.", "In our tests on five halides of Tl or Pb, HSE06's gap with the coupling was 0.4 to 1.0 eV narrower than the measured one."], "structure": {"cell": {"a": 6.181, "c": 7.483}, "sites": [["Tl", "1a", 0, 0, 0], ["Tl", "2d", "1/3", "2/3", 0.3151], ["Mg", "1b", 0, 0, 0.5], ["Hg", "2d", "1/3", "2/3", 0.8072], ["F", "3e", 0.5, 0, 0], ["F", "6i", 0.1508, 0.8492, 0.6539]], "relaxed_in": "r²SCAN", "starting_structure": "a calculated one from the Alexandria database"}, "values": {"band_gap_eV": 4.66, "gap_type": "indirect", "valence_top_at": "H", "conduction_bottom_at": "L", "least_direct_gap_eV": 4.7, "least_direct_gap_at": "L", "band_gap_with_spin_orbit_eV": 4.49, "least_direct_gap_with_spin_orbit_eV": 4.53}, "ground_state": {"method": "r²SCAN", "program": "dft", "energy_above_hull_meV_per_atom": 27, "band_gap_eV": 3.44, "band_gap_with_spin_orbit_eV": 3.3, "magnetic_order": "none"}, "run_times": {"this_property": ["HSE06 single point with band energies, 2 runs (15 atoms, 18 k-points): 13 s (bands at 1 k-point) and 17 s (bands at 2 k-points) on 16 vCPUs (Intel Xeon).", "HSE06+SOC single point with band energies (15 atoms, 18 k-points, bands at 1 k-point): 2.0 min on 16 vCPUs (Intel Xeon).", "Together these used 41 vCPU-minutes."]}}